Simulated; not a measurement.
{"formula": "NaTlOsBr6", "space_group": "P-31c", "property": "Bader charges", "method": {"name": "r²SCAN+rVV10, with Bader's analysis of the density", "program": "our DFT code", "known_error": "In our tests on over 100 crystals, our DFT code's and VASP's mean charges of an element differed by 0.01 e in the median, and by about 0.3 e at most, in perchlorates, where our DFT code's match a calculation with all the electrons."}, "notes": ["A Bader charge is not an oxidation state: in a salt it's usually smaller, and in an alloy it also counts how the atoms share the space.", "Our own script averages the atoms' charges, and gives any maximum of the density on a bond between two like atoms of a non-metal or metalloid to those atoms.", "The values leave out spin–orbit coupling.", "The remaining notes are on the crystal's structure and ground state.", "Without a U, the gap in r²SCAN+rVV10 of a compound with moments on an open d shell can be several times too narrow.", "With spin–orbit coupling a gap in r²SCAN+rVV10 is usually too narrow, so it needn't be nearer the real one than the gap without.", "The magnetic orders were compared without spin–orbit coupling, which is strong on Os, and can change which is lowest.", "r²SCAN+rVV10 can choose the wrong magnetic order, or give one to a crystal that really has none."], "values": {"mean_charges_e": {"Na": 0.87, "Tl": 0.73, "Os": 1.14, "Br": -0.46}, "mean_basin_volumes_Å3": {"Na": 9.5, "Tl": 31.5, "Os": 15.6, "Br": 37.4}}, "structure": {"cell": {"a": 7.168, "c": 12.789}, "sites": [["Na", "2c", "1/3", "2/3", 0.25], ["Tl", "2b", 0, 0, 0], ["Os", "2d", "2/3", "1/3", 0.25], ["Br", "12i", 0.043, 0.3949, 0.6352]], "relaxed_in": "r²SCAN+rVV10", "starting_structure": "a calculated one from the Alexandria database"}, "ground_state": {"method": "r²SCAN+rVV10", "program": "our DFT code", "energy_above_hull_meV_per_atom": 75, "magnetic_order": "antiferromagnetic"}, "run_times": {"this_property": ["Our DFT code, r²SCAN+rVV10 single point with Bader charges (18 atoms, 75 k-points, spin-polarised): 21 s on 16 vCPUs (Intel Xeon)."]}}